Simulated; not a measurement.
{"material": "amorphous SiO₂/largely crystalline HfO₂ with an oxide layer of 75% Y and 25% Eu", "family": "dipole layers between amorphous silica and largely crystalline hafnia", "design": {"dopant": "Y", "codopant": "Eu", "share": 25}, "added_cations_1e14_per_cm2": {"Eu": 1.81, "Y": 5.44}, "method": "Learned potentials made this structure. NEP89 quenched the two films, and PET-MAD relaxed them, and then, with every mass set to 25 u, melted the middle of the stack at 5000 K, held it at 3200 K for 4.5 ps, cooled it to 1400 K in 9 ps and then to 100 K, and relaxed it. r²SCAN in VASP at 420 eV (PAW, Γ point, dipole correction) then relaxed it for up to 12 steps, towards 0.12 eV/Å. Atoms tagged 0 stayed where the potentials put them, and those tagged 2 moved as one body. A threshold shift is the vacuum step of a blank, which is the same stack with a layer of HfO₂, less this stack's. The learned potential is poor for open 4f shells, so it melted Y in place of Eu, and only the DFT relaxation tells the two apart. There Eu is trivalent, with its 4f electrons held in the core, so their levels are left out of the gap. Our DFT code has no PAW file of Eu, Gd or Yb with 4f in the core, so VASP calculated these cells. The undoped ones are our DFT code's.", "check_against_measurements": "This method missed its check: for six elements, differences between mean shifts were 0.32 V off, where 0.25 was allowed and predicting no change gives 0.44. That supports a large change's direction, and not its size. The other quantities are unchecked. No measured shift was compared for Eu. Measured with Y alone, in other stacks: −0.14 V for 0.1 nm of its oxide, and −0.22 V for 0.7 nm (Zheng et al., IEEE Transactions on Electron Devices, 2022).", "limits": "There is no silicon channel, gate metal or fixed charge, and the layer was put at the interface by hand. The potentials have no explicit long-range electrostatics. PET-MAD's energies favour large dipoles more than r²SCAN's do, so it probably exaggerates differences between layers. The slab's free faces can set its gap. The melt's height is fixed by an assumed volume for each oxide, which the added thickness mostly repeats.", "note": "This is one small glass. Its step scatters from glass to glass by 0.6 to 1.2 V, depending on the layer, so only the mean of many is a prediction. A state's shares are of its weight inside VASP's PAW spheres, and another division would give other shares.", "zero_of_the_shifts": "The blank only adds HfO₂ to HfO₂, which should shift nothing, yet its vacuum step lies 0.26 ± 0.05 V from that of the stack with no layer, for an unknown cause. So the zero of these shifts is unsure by about that much, and those from the blank were mostly more negative than the measured ones.", "threshold_shift_of_all_cells_V": {"mean": -0.601, "standard_error": 0.073, "cells": 128, "mean_from_the_stack_with_no_layer": -0.336}, "r2SCAN": {"vacuum_step_hafnia_less_silica_eV": -1.284, "slab_gap_eV": 3.785, "highest_filled_state_shares": {"Si": 0.0, "O": 0.89, "Hf": 0.06, "Y": 0.03, "Eu": 0.01}, "lowest_empty_state_shares": {"Si": 0.0, "O": 0.14, "Hf": 0.86, "Y": 0.0, "Eu": 0.0}, "threshold_shift_V": -0.557, "largest_force_left_eV_per_angstrom": 0.216, "dopants": {"Eu": {"effective_coordination_number": 4.98, "oxygen_bond_angstrom": 2.313, "share_of_its_oxygens_on_Si": 0.36, "share_of_its_oxygens_on_Hf": 0.64}, "Y": {"effective_coordination_number": 5.34, "oxygen_bond_angstrom": 2.29, "share_of_its_oxygens_on_Si": 0.36, "share_of_its_oxygens_on_Hf": 0.76}}, "Si_O_Si_bridges": 42, "oxygens_on_one_Si": 12, "O_O_bonds": 0}, "structure_from_the_learned_potentials": {"cell_angstrom": [10.5, 10.5, 29.0], "elements": "Si O O O O Si Si O O O Si O Si O O Si Si O Si Si O O O O O O O Si O O Si O O O O O O O Si O Si Si O O Si O Si O O O O Si O O O O Si O O O Si O O Si O O Si O O Si Si Si O O O O Hf O O Hf Hf O O O O O Hf O O O O O Hf O O O Hf O O O O O O Hf O O Hf Hf Hf O O O O O Hf O O Hf Hf Hf O O Hf O O Hf O O O O Hf Hf O O Hf O Hf O Hf Hf O Hf Hf O O Y O O O O O O Y O Y Y O O Eu O Eu Y O Y", "tags": "11111010010010001101010101001101001111001001101010010010000111100101101111211121121112111212112221221111212212122111111222222121212211222212222211111111111111111111", "positions_angstrom": [[7.474, 7.952, 14.261], [0.145, 8.81, 16.312], [3.971, 0.265, 11.327], [1.635, 1.508, 11.783], [6.417, 9.071, 14.681], [1.683, 9.349, 5.763], [0.093, 6.571, 10.128], [3.358, 4.165, 8.359], [4.925, 0.256, 5.521], [0.152, 7.63, 11.379], [9.61, 0.079, 5.948], [5.833, 0.377, 7.988], [4.141, 3.64, 12.887], [0.012, 7.313, 8.64], [5.95, 8.423, 5.192], [5.747, 9.278, 8.258], [7.742, 2.22, 9.849], [4.363, 2.961, 14.315], [7.364, 8.308, 6.036], [7.832, 5.445, 9.789], [2.105, 6.207, 7.607], [4.15, 7.061, 14.377], [8.967, 1.576, 5.77], [8.582, 8.559, 13.089], [4.511, 8.769, 7.312], [5.471, 8.637, 9.706], [7.072, 8.589, 7.619], [4.584, 9.181, 5.718], [8.731, 1.548, 10.914], [4.88, 2.74, 11.791], [1.116, 0.447, 8.068], [6.191, 0.661, 12.766], [8.209, 4.13, 6.46], [3.106, 8.949, 5.04], [0.644, 8.654, 13.703], [4.804, 7.457, 11.87], [6.308, 1.471, 10.183], [8.003, 2.367, 13.941], [8.014, 2.541, 6.692], [8.266, 6.064, 8.36], [0.589, 9.696, 14.99], [0.682, 6.831, 7.235], [0.907, 7.991, 6.157], [1.303, 2.432, 14.289], [1.33, 2.834, 12.745], [1.533, 2.036, 8.053], [2.589, 0.896, 10.638], [8.243, 2.182, 8.264], [9.766, 6.363, 13.658], [2.145, 10.183, 7.075], [6.48, 2.259, 6.284], [5.348, 1.232, 11.49], [10.131, 0.107, 7.505], [10.202, 5.732, 6.579], [6.522, 6.26, 10.279], [7.892, 6.78, 5.866], [8.597, 5.654, 6.81], [3.987, 2.076, 7.093], [8.492, 9.428, 5.628], [1.402, 5.568, 9.991], [5.111, 6.56, 13.2], [3.915, 6.371, 9.586], [7.559, 3.872, 10.077], [5.31, 1.259, 6.725], [0.48, 10.253, 5.069], [3.372, 2.006, 9.743], [3.064, 2.584, 8.292], [1.613, 0.026, 9.612], [6.734, 6.666, 13.544], [2.675, 5.5, 8.926], [5.147, 7.149, 10.313], [10.074, 7.757, 12.906], [1.998, 10.261, 18.35], [9.268, 4.379, 15.403], [1.989, 9.29, 22.146], [0.437, 2.538, 19.9], [6.166, 1.927, 15.034], [0.763, 2.708, 17.079], [8.987, 9.29, 22.144], [3.831, 9.125, 18.512], [2.033, 6.632, 19.783], [3.739, 8.964, 23.959], [3.681, 7.848, 20.132], [2.015, 4.998, 18.529], [0.135, 0.013, 20.28], [1.984, 1.317, 21.944], [0.239, 3.967, 18.497], [0.152, 5.356, 20.281], [3.799, 5.304, 20.322], [5.488, 4.038, 22.145], [8.787, 3.004, 18.506], [8.989, 4.042, 22.148], [5.422, 6.73, 19.853], [5.224, 5.7, 18.096], [3.737, 1.271, 23.899], [0.237, 6.523, 23.909], [3.739, 10.402, 22.428], [9.4, 5.631, 17.923], [7.238, 6.522, 23.904], [1.989, 4.041, 22.143], [0.394, 7.864, 19.795], [7.272, 0.598, 20.185], [3.748, 0.08, 20.34], [5.393, 1.308, 19.723], [0.24, 3.712, 23.958], [5.261, 0.181, 18.163], [5.488, 7.817, 23.535], [0.237, 10.404, 22.429], [9.872, 6.198, 15.844], [7.236, 3.712, 23.96], [6.661, 3.404, 16.178], [0.237, 8.965, 23.958], [8.986, 1.318, 21.948], [10.432, 3.503, 12.356], [3.942, 4.097, 18.581], [2.083, 10.276, 15.175], [3.352, 2.284, 19.128], [9.112, 1.374, 19.716], [9.15, 6.746, 19.726], [8.987, 7.818, 23.535], [8.989, 6.569, 21.95], [3.739, 6.521, 23.907], [5.487, 2.566, 23.534], [5.485, 1.317, 21.948], [0.237, 1.271, 23.901], [1.93, 1.106, 19.85], [7.236, 8.963, 23.959], [2.383, 7.614, 18.022], [5.486, 6.565, 21.951], [8.732, 8.309, 18.519], [8.988, 2.566, 23.534], [1.987, 7.819, 23.538], [8.183, 7.507, 15.649], [7.311, 5.778, 20.084], [0.238, 5.156, 22.435], [5.489, 9.288, 22.142], [3.739, 5.155, 22.433], [7.238, 1.27, 23.905], [0.099, 9.261, 18.278], [7.238, 5.154, 22.433], [1.986, 6.569, 21.954], [1.988, 2.566, 23.53], [7.239, 10.404, 22.431], [3.738, 3.712, 23.958], [5.785, 3.169, 19.087], [9.308, 2.0, 16.034], [4.432, 8.526, 16.66], [9.934, 0.3, 14.63], [1.253, 6.085, 15.814], [3.568, 4.061, 16.668], [5.875, 8.337, 18.899], [9.485, 0.427, 17.982], [6.871, 9.35, 17.108], [7.421, 0.749, 16.112], [2.72, 2.136, 15.808], [8.789, 4.334, 13.246], [4.951, 5.029, 12.792], [4.592, 0.811, 15.598], [8.45, 0.582, 12.825], [9.221, 5.766, 10.614], [7.184, 4.423, 17.909], [4.149, 9.429, 14.734], [2.592, 3.86, 12.488], [3.258, 6.345, 16.371]]}, "structure_after_r2SCAN": {"cell_angstrom": [10.5, 10.5, 29.0], "elements": "Si O O O O Si Si O O O Si O Si O O Si Si O Si Si O O O O O O O Si O O Si O O O O O O O Si O Si Si O O Si O Si O O O O Si O O O O Si O O O Si O O Si O O Si O O Si Si Si O O O O Hf O O Hf Hf O O O O O Hf O O O O O Hf O O O Hf O O O O O O Hf O O Hf Hf Hf O O O O O Hf O O Hf Hf Hf O O Hf O O Hf O O O O Hf Hf O O Hf O Hf O Hf Hf O Hf Hf O O Y O O O O O O Y O Y Y O O Eu O Eu Y O Y", "tags": "11111010010010001101010101001101001111001001101010010010000111100101101111211121121112111212112221221111212212122111111222222121212211222212222211111111111111111111", "positions_angstrom": [[7.87, 8.116, 14.176], [0.644, 8.864, 16.065], [4.032, 0.412, 11.423], [1.705, 1.692, 11.775], [6.998, 9.414, 14.5], [1.683, 9.349, 5.763], [0.131, 6.558, 10.099], [3.358, 4.165, 8.359], [4.925, 0.256, 5.521], [0.383, 7.673, 11.241], [9.61, 0.079, 5.948], [5.833, 0.377, 7.988], [4.335, 3.799, 12.75], [0.012, 7.313, 8.64], [5.95, 8.423, 5.192], [5.747, 9.278, 8.258], [7.845, 2.228, 9.853], [4.603, 2.959, 14.071], [7.364, 8.308, 6.036], [7.864, 5.45, 9.799], [2.105, 6.207, 7.607], [4.556, 7.313, 14.316], [8.967, 1.576, 5.77], [8.96, 8.633, 12.964], [4.511, 8.769, 7.312], [5.482, 8.642, 9.694], [7.072, 8.589, 7.619], [4.584, 9.181, 5.718], [8.909, 1.539, 10.821], [5.0, 2.955, 11.552], [1.116, 0.447, 8.068], [6.248, 0.928, 12.828], [8.209, 4.13, 6.46], [3.106, 8.949, 5.04], [1.066, 8.797, 13.452], [4.97, 7.52, 11.83], [6.438, 1.438, 10.216], [8.351, 2.507, 13.767], [8.014, 2.541, 6.692], [8.266, 6.064, 8.36], [1.036, 9.811, 14.757], [0.682, 6.831, 7.235], [0.907, 7.991, 6.157], [1.406, 2.616, 14.284], [1.45, 3.046, 12.726], [1.533, 2.036, 8.053], [2.626, 0.962, 10.67], [8.243, 2.182, 8.264], [10.176, 6.505, 13.592], [2.145, 10.183, 7.075], [6.48, 2.259, 6.284], [5.415, 1.392, 11.491], [10.131, 0.107, 7.505], [10.202, 5.732, 6.579], [6.507, 6.213, 10.22], [7.892, 6.78, 5.866], [8.597, 5.654, 6.81], [3.987, 2.076, 7.093], [8.492, 9.428, 5.628], [1.381, 5.497, 9.949], [5.426, 6.695, 13.149], [3.893, 6.395, 9.605], [7.664, 3.873, 10.091], [5.31, 1.259, 6.725], [0.48, 10.253, 5.069], [3.437, 1.984, 9.708], [3.064, 2.584, 8.292], [1.639, 0.074, 9.643], [7.06, 6.856, 13.453], [2.675, 5.5, 8.926], [5.172, 7.146, 10.275], [10.443, 7.87, 12.779], [2.687, 10.688, 17.979], [9.628, 4.646, 15.449], [2.66, 9.571, 21.804], [1.068, 2.837, 19.645], [6.562, 2.23, 14.901], [1.43, 2.903, 16.964], [9.659, 9.571, 21.802], [4.494, 9.495, 18.197], [2.648, 6.926, 19.509], [4.41, 9.245, 23.616], [4.338, 8.1, 19.672], [2.67, 5.365, 18.201], [0.845, 0.289, 19.924], [2.656, 1.598, 21.602], [0.879, 4.268, 18.253], [0.824, 5.616, 19.983], [4.463, 5.591, 20.004], [6.159, 4.32, 21.802], [9.471, 3.262, 18.156], [9.66, 4.323, 21.806], [6.092, 7.006, 19.485], [5.823, 5.988, 17.755], [4.409, 1.552, 23.556], [0.908, 6.804, 23.567], [4.411, 10.684, 22.086], [10.087, 5.938, 17.712], [7.91, 6.803, 23.562], [2.66, 4.323, 21.801], [0.998, 8.139, 19.712], [7.956, 0.884, 19.809], [4.385, 0.359, 20.021], [6.044, 1.648, 19.43], [0.912, 3.993, 23.615], [5.94, 0.445, 17.942], [6.159, 8.099, 23.192], [0.908, 10.686, 22.087], [10.425, 6.513, 15.7], [7.908, 3.993, 23.617], [6.904, 4.019, 15.538], [0.908, 9.247, 23.615], [9.657, 1.599, 21.605], [10.587, 3.784, 12.345], [4.622, 4.377, 18.262], [2.505, 10.47, 14.904], [4.082, 2.673, 19.115], [9.8, 1.632, 19.346], [9.79, 7.012, 19.476], [9.659, 8.099, 23.193], [9.66, 6.85, 21.608], [4.411, 6.803, 23.564], [6.159, 2.848, 23.192], [6.157, 1.598, 21.606], [0.909, 1.553, 23.558], [2.592, 1.459, 19.531], [7.908, 9.244, 23.616], [2.616, 8.073, 17.822], [6.157, 6.846, 21.608], [9.47, 8.597, 18.315], [9.659, 2.848, 23.191], [2.658, 8.1, 23.196], [8.595, 7.654, 15.544], [7.951, 6.071, 19.79], [0.91, 5.438, 22.093], [6.16, 9.57, 21.8], [4.41, 5.437, 22.091], [7.91, 1.552, 23.563], [0.93, 9.407, 18.085], [7.91, 5.435, 22.09], [2.658, 6.85, 21.611], [2.66, 2.848, 23.188], [7.911, 10.686, 22.089], [4.409, 3.994, 23.616], [6.467, 3.406, 18.586], [10.034, 2.206, 15.788], [4.727, 8.73, 16.43], [10.295, 0.347, 14.492], [1.761, 6.199, 15.556], [4.076, 4.21, 16.429], [6.59, 8.603, 18.531], [10.11, 0.587, 17.653], [7.87, 9.841, 17.146], [7.918, 1.313, 16.085], [3.15, 2.291, 15.634], [8.935, 4.57, 13.325], [5.217, 5.149, 12.815], [5.05, 1.051, 15.58], [8.634, 0.589, 12.763], [9.223, 5.866, 10.642], [7.846, 4.715, 17.328], [4.68, 9.74, 14.547], [2.759, 4.029, 12.469], [3.693, 6.613, 16.227]]}, "run_times": ["melt and quench of 2 cells with the learned potential PET-MAD, 64 runs (164 atoms): 2,312 to 5,777 s each on 4 vCPUs (AMD EPYC, Intel Xeon).", "r²SCAN relaxation in VASP, 128 runs (164 atoms): 1,114 to 4,416 s each on 16 vCPUs (AMD EPYC, Intel Xeon).", "HSE06 single point in VASP, 4 runs (164 atoms): 1,417 to 2,151 s each on 16 vCPUs (AMD EPYC)."]}